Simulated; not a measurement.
{"formula": "Ba3AlHO4", "space_group": "Pnma", "property": "relaxed structure and formation energy", "method": {"name": "r²SCAN", "program": "dft", "known_error": "On oxides and halides in our tests, it missed measured formation enthalpies by 0.07 eV per atom and volumes by 1% on average. Its competing phases and elements may have used any of our builds. Put on one zero, their energies agreed within 0.13 meV per atom in nine of ten, but about one magnetic run in fifty ended in another state."}, "notes": ["A learned potential took the relaxation's first steps, and DFT finished it. No distortion of lower symmetry was looked for, except any that an order of spins or orbitals brings, so the crystal may be unstable against one.", "The hull is built from a list of measured and predicted phases of these elements, in the same method. Most of those were relaxed by a learned potential and then loosely by DFT, which in a few left the potential's cell as it was.", "A label such as Ba1 counts that element's sites, in the structure's order.", "The formation energy is relative to bcc Ba, fcc Al, O₂ molecules and H₂ molecules.", "Our list of phases has no other structure of this formula, so none was compared.", "The gap in r²SCAN is typically 20 to 30% too narrow, by our tests."], "values": {"formation_energy_eV_per_atom": -2.708, "energy_above_hull_meV_per_atom": 0, "cohesive_energy_eV_per_atom": 5.31, "band_gap_eV": 4.55, "gap_is_direct": false, "least_direct_gap_eV": 4.58, "density_g_per_cm3": 5.39, "volume_Å3_per_atom": 17.27, "magnetic_order": "none", "dimensions_of_bonding": 3, "is_polar": false, "nearest_neighbours_Å": {"Al–O": 1.76, "Ba–O": 2.63, "Ba–H": 2.83}, "neighbours": {"Ba1": "6 O (1 at 2.63, 2 at 2.70 and 3 at 2.84 Å) and 2 H at 2.83 and 3.01 Å [BaO₆H₂ triangular dodecahedron]", "Ba2": "7 O at 2.75 to 3.20 Å, 2 H at 2.86 and 2.92 Å and 1 Al at 3.16 Å", "Al": "4 O (2 at 1.76 and 2 at 1.78 Å) [AlO₄ tetrahedron, angles 107 to 118°]", "O1 and O2": "1 Al at 1.78 Å and 5 Ba at 2.63 to 3.01 Å", "O3": "1 Al at 1.76 Å and 5 Ba at 2.70 to 3.20 Å", "H": "6 Ba at 2.83 to 3.01 Å"}, "shortest_distances_of_other_pairs_Å": {"Ba–Ba": 3.67}, "lowest_mixture_of_other_formulas": [{"formula": "Ba4Al2O7", "space_group": "Cmce", "share_of_atoms": 0.722, "formation_energy_eV_per_atom": -3.105, "structure_is_from": "the Materials Project"}, {"formula": "BaH2", "space_group": "Pnma", "share_of_atoms": 0.167, "formation_energy_eV_per_atom": -0.637, "structure_is_from": "the Materials Project"}, {"formula": "BaO", "space_group": "Fm-3m", "share_of_atoms": 0.111, "formation_energy_eV_per_atom": -2.759, "structure_is_from": "the Materials Project"}], "energy_above_that_mixture_meV_per_atom": -53}, "measured": ["Measured at an unlisted temperature: a = 10.489 Å, b = 8.150 Å and c = 7.244 Å (Zumdick et al., Acta Crystallographica C, 2001; COD 2011883). The relaxed volume is 0.4% larger. In the measured cell, the relaxed fractional coordinates put every atom but H within 0.01 Å of its measured place, and every H within 0.15 Å. A measured place of H is often rough, above all where it was found with X-rays, which hardly see H and put it too near the atom that it is bonded to.", "Measured: volume 17.20 Å³/atom (293 K, diffraction)."], "structure": {"cell": {"a": 10.483, "b": 8.173, "c": 7.255}, "sites": [["Ba", "4c", 0.0363, 0.25, 0.0982], ["Ba", "8d", 0.1649, 0.0256, 0.602], ["Al", "4c", 0.396, 0.25, 0.8105], ["O", "4c", 0.2316, 0.25, 0.8703], ["O", "4c", 0.4879, 0.25, 0.0163], ["O", "8d", 0.0725, 0.5659, 0.1944], ["H", "4c", 0.2696, 0.25, 0.3391]], "relaxed_in": "r²SCAN", "before_relaxation": {"source": "a measured one from the Crystallography Open Database", "space_group": "Pnma", "cell": {"a": 10.489, "b": 8.15, "c": 7.244}, "sites": [["Ba", "4c", 0.0366, 0.25, 0.0988], ["Ba", "8d", 0.1651, 0.025, 0.6019], ["Al", "4c", 0.3963, 0.25, 0.811], ["O", "4c", 0.2322, 0.25, 0.8706], ["O", "4c", 0.4887, 0.25, 0.017], ["O", "8d", 0.0725, 0.566, 0.1951], ["H", "4c", 0.276, 0.25, 0.322]]}}, "notes_on_the_results": {"notes": ["Through its 6 O and 2 H, Ba1 shares faces with 6 Ba, edges with 6 Ba and 1 Al, and corners with 4 Ba and 4 Al. Through its 7 O and 2 H, Ba2 shares faces with 8 Ba and 1 Al, edges with 2 Ba and 2 Al, and corners with 9 Ba. Through its 4 O, Al shares faces with 2 Ba, edges with 5 Ba, and corners with 4 Ba.", "The relaxed crystal is itself among the listed phases, one from the Materials Project, and the Materials Project or the COD lists a sample in its space group.", "No moments survive from a start with parallel spins.", "The band gap is indirect, from a point near k = (0.38, 0, 0) to Γ. At their nearest, the two edges' k-points lie 0.23 Å⁻¹ apart. The least direct gap lies at Γ. Here k is in the reciprocal axes of the conventional cell."]}, "run_times": {"relaxation_and_ground_state": ["The learned potential PET-MAD, first guess at the structure, which DFT may not use (36 atoms): 12 s on 4 vCPUs (Intel Xeon).", "r²SCAN single point, 2 runs (36 atoms): 15 s (24 k-points, spin-polarised) and 18 s (72 k-points) on 16 vCPUs (AMD EPYC).", "r²SCAN relaxation (36 atoms, 24 k-points, 5 steps): 16 s on 16 vCPUs (AMD EPYC).", "r²SCAN single point with band energies, 3 runs (36 atoms, 24 k-points): from 7 s (bands at 7 k-points) to 22 s (bands at 43 k-points) on 16 vCPUs (AMD EPYC), summing to 41 s.", "Together these used 25 vCPU-minutes."]}}